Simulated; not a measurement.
{"material": "an amorphous solid of 30.0% Si, 70.0% Te by atoms", "nominal_atomic_percent": {"Si": 30.0, "Te": 70.0}, "how_its_cells_were_made": "A learned potential (a NEP) cooled 6 melts of about 100 atoms (starting temperature 1200 K) at 0.7 K/ps, under 0.3 GPa, and another, PET-MAD, annealed them. VASP, in r²SCAN+rVV10 without spin, then relaxed each glass's atoms and volume at 0 K. The melts were cooled under a load, which was chosen to bring six trial glasses near their measured densities. So fast a quench leaves more disorder than a real glass has, and the composition may really crystallise or unmix.", "cell": "Number 6 of 6. One cell's values scatter about the glass's.", "atoms_in_the_cell": {"Si": 30, "Te": 70}, "structure": {"method": "A learned potential's quench, last relaxed in r²SCAN+rVV10 by our DFT code.", "cubic_cell_side_angstrom": 15.498, "positions_angstrom": {"Si": [[13.43, 11.14, 14.62], [14.74, 0.18, 10.76], [4.93, 6.31, 4.88], [1.0, 13.39, 4.51], [14.65, 0.99, 3.09], [11.8, 8.71, 1.86], [11.24, 0.03, 3.87], [9.2, 11.98, 7.57], [7.87, 15.01, 1.78], [15.16, 3.61, 9.85], [12.52, 12.9, 11.73], [5.86, 11.9, 1.11], [2.29, 10.97, 6.27], [9.12, 11.86, 9.94], [4.22, 4.95, 13.56], [3.95, 9.16, 2.96], [3.21, 9.13, 5.17], [14.74, 4.35, 1.26], [2.75, 5.18, 8.06], [15.22, 9.97, 11.61], [0.83, 3.51, 11.9], [6.64, 14.95, 7.12], [2.03, 8.78, 9.8], [14.8, 12.26, 11.8], [2.92, 5.61, 5.78], [8.8, 6.65, 0.64], [7.43, 15.46, 10.11], [11.33, 5.33, 9.21], [4.68, 2.92, 6.01], [9.04, 8.36, 9.18]], "Te": [[11.62, 13.11, 4.45], [3.22, 13.24, 5.74], [4.19, 3.13, 8.49], [5.37, 0.63, 5.24], [1.28, 7.48, 5.37], [12.01, 1.39, 5.88], [8.67, 0.61, 8.02], [11.2, 7.6, 10.3], [9.54, 2.55, 12.39], [3.61, 6.8, 9.77], [6.55, 4.41, 5.08], [6.95, 1.87, 11.69], [11.21, 3.88, 1.95], [2.09, 6.1, 14.58], [12.9, 4.18, 10.91], [15.09, 6.84, 1.63], [7.26, 12.7, 6.09], [15.11, 15.37, 5.33], [0.04, 5.76, 12.73], [13.42, 10.65, 1.58], [4.73, 1.37, 0.64], [11.51, 12.65, 14.03], [10.4, 3.68, 5.61], [15.29, 1.45, 8.67], [12.03, 5.52, 6.76], [1.43, 0.84, 2.01], [1.46, 3.51, 0.35], [9.33, 12.95, 1.67], [3.34, 3.16, 12.0], [5.39, 8.41, 6.22], [15.02, 8.6, 9.48], [8.66, 13.76, 11.54], [10.33, 0.66, 14.24], [11.5, 13.0, 7.19], [9.08, 4.24, 9.51], [13.64, 8.98, 13.3], [8.8, 4.11, 0.66], [15.44, 11.23, 5.35], [4.39, 6.73, 2.45], [9.4, 9.51, 6.95], [7.73, 9.89, 10.7], [14.39, 3.47, 3.62], [6.11, 10.41, 3.1], [0.01, 12.53, 14.21], [12.92, 3.51, 15.27], [9.84, 9.61, 3.12], [4.05, 11.14, 15.04], [5.88, 6.64, 12.63], [2.53, 3.35, 4.74], [8.71, 7.11, 3.13], [5.36, 4.03, 0.08], [5.22, 14.66, 9.18], [13.12, 7.3, 3.49], [12.72, 0.02, 1.78], [15.31, 1.43, 12.91], [2.92, 10.88, 8.7], [7.52, 0.77, 15.13], [10.97, 7.63, 15.23], [6.75, 7.76, 15.02], [2.15, 9.56, 12.21], [7.86, 11.84, 15.11], [0.64, 13.64, 10.23], [7.82, 6.35, 8.26], [5.49, 14.17, 2.23], [8.83, 0.79, 3.79], [11.59, 11.18, 10.16], [1.35, 13.5, 2.0], [2.24, 10.16, 1.37], [12.25, 15.23, 10.85], [0.21, 5.22, 8.03]]}}, "density": {"method": "The volume that VASP's r²SCAN+rVV10 gave after the learned potential's quench.", "known_error": "It was about 4% under the measured density in 32 chalcogenide glasses and films.", "g_per_cm3": 4.36}, "thermal_conductivity": {"method": "Calculated by the harmonic theory of Allen and Feldman, in r²SCAN+rVV10 without spin, by our plane-wave PAW DFT code. That relaxed the cell's atoms again at its volume, to 0.003 eV/Å, and found its force constants by perturbation theory, at 300 eV and Γ. They were interpolated to 4×4×4 wavevectors. The long-ranged forces of the Born charges are left out in this cell, where the filled and empty levels at that k-point, which may be a defect's, lie within 0.5 eV, and the levels there are smeared by 0.05 eV. A mode's diffusivity sums its couplings to the others by the heat flux, and we gave that sum's delta function a Gaussian's standard deviation of 0.32 meV, which is four spacings of the lower half of the modes. The modes have Bose–Einstein statistics, and the structure is frozen at every temperature. Anharmonicity, the long free paths of sound waves, any electrons' heat and a film's interfaces are left out.", "known_error": "It usually reads low, and it failed its check on changes. For about 35 chalcogenide glasses and films at room temperature, it gave a median of about 0.75 of the measured value, and 0.6 to 1.15 for eight in ten. Most bulk selenides read about 0.7, as did Ge₂Sb₂Te₅, the best-measured film, while one laboratory's films and two Te-rich glasses mostly read high. It followed the changes among bulk Ge–Ga–Se glasses, but among like tellurides it did worse than assuming none. Other temperatures are unchecked, and many such glasses soften or crystallise below 600 K.", "at_300_k_w_per_m_k": 0.112, "along_x_y_and_z_at_300_k_w_per_m_k": [0.0978, 0.145, 0.0926], "by_temperature_w_per_m_k": {"100 K": 0.1, "150 K": 0.106, "200 K": 0.109, "250 K": 0.111, "300 K": 0.112, "400 K": 0.113, "500 K": 0.114, "600 K": 0.114}}, "run_times": ["r²SCAN+rVV10 relaxation, perturbation theory and Allen–Feldman sums in our DFT code (100 atoms): 2,860 s on 16 vCPUs (AMD EPYC)."]}